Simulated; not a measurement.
{"formula": "RbAl(NH2)4", "space_group": "P4/n", "property": "effective masses", "method": {"name": "r²SCAN+rVV10 without spin–orbit coupling or phonons, as the bare bands' conductivity masses, averaged over each edge's carriers at 300 K", "program": "The DFT code and BoltzTraP2 26.3.1", "known_error": "We have no test on bands as narrow as its holes', whose masses depend strongly on the functional, and whose real carriers often hop as small polarons, while in our tests the electrons' masses of 12 semiconductors were 8% off HSE06's."}, "notes": ["A carrier's mass is the harmonic mean over directions.", "The distance to the next band is the least at one k-point, among the states within 0.1 eV of the edge.", "The remaining notes are on the crystal's structure and ground state.", "A crystal with this formula and space group has been made, but this one began from another, predicted structure, and needn't have the same arrangement of atoms.", "The gap in r²SCAN+rVV10 is typically 20 to 30% too narrow, by our tests."], "caution": "The crystal's structure or ground state is in some doubt; see the notes after the results.", "values": {"electron_mass_mₑ": 0.43, "electron_masses_by_direction_mₑ": {"in the ab plane": 0.41, "along c": 0.48}, "electron_density_of_states_mass_mₑ": 0.42, "effective_density_of_conduction_states_at_300_K_per_cm3": 6.9e+18, "conduction_bottom_at": "Γ", "distance_to_the_next_conduction_band_eV": 1.58, "hole_mass_mₑ": 4.2, "hole_masses_by_direction_mₑ": {"in the ab plane": 10, "along c": 1.9}, "hole_density_of_states_mass_mₑ": 6.0, "effective_density_of_valence_states_at_300_K_per_cm3": 3.7e+20, "valence_top_at": "Γ", "distance_to_the_next_valence_band_eV": 0.0}, "structure": {"origin_choice": 2, "cell": {"a": 7.239, "c": 4.94}, "sites": [["Rb", "2c", 0.25, 0.25, 0.3114], ["Al", "2a", 0.25, 0.75, 0], ["N", "8g", 0.0739, 0.6592, 0.2386], ["H", "8g", 0.0405, 0.4149, 0.8109], ["H", "8g", 0.1173, 0.8854, 0.5744]], "relaxed_in": "r²SCAN+rVV10", "starting_structure": "a calculated one from the Materials Project"}, "ground_state": {"method": "r²SCAN+rVV10", "program": "dft", "energy_above_hull_meV_per_atom": 0, "magnetic_order": "none"}, "notes_on_the_results": {"notes": ["The remaining notes are on the crystal's structure and ground state.", "The crystal's relaxation moved far from the starting structure.", "The crystal's strongest bonds, judged by their lengths, formed layers before its relaxation, and now form a three-dimensional network."]}, "run_times": {"this_property": ["r²SCAN+rVV10 single point with band energies, 6 runs (28 atoms, 48 k-points): from 4 s (bands at 24 k-points) to 23 s (bands at 320 k-points) on 16 vCPUs (Intel Xeon), summing to 71 s.", "BoltzTraP2, band interpolation and Boltzmann transport (28 atoms, 3 bands, 314 irreducible k-points): 9 s on 4 vCPUs (AMD EPYC).", "Together these used 20 vCPU-minutes."]}}